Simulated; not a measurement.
{"formula": "Cs3LaY2Se6", "space_group": "C2/m", "property": "effective masses", "method": {"name": "r²SCAN+rVV10 without spin–orbit coupling or phonons, as the bare bands' conductivity masses, averaged over each edge's carriers at 300 K", "program": "The DFT code and BoltzTraP2 26.3.1", "known_error": "In our tests against HSE06 with spin–orbit coupling, r²SCAN's mean masses were 8% off for the electrons of 12 semiconductors and 13% off for the holes of nine, which were mostly too light."}, "notes": ["A carrier's mass is the harmonic mean over directions.", "The distance to the next band is the least at one k-point, among the states within 0.1 eV of the edge.", "Coordinates of k are in the reciprocal axes of the conventional cell.", "The remaining notes are on the crystal's structure and ground state.", "The gap in r²SCAN+rVV10 is typically 20 to 30% too narrow, by our tests."], "caution": "Some of these results are doubtful; see the notes after them.", "structure": {"cell": {"a": 7.439, "b": 12.883, "c": 8.681, "beta": 106.61}, "sites": [["Cs", "2a", 0, 0, 0], ["Cs", "4g", 0, 0.3361, 0], ["La", "2d", 0, 0.5, 0.5], ["Y", "4h", 0, 0.1669, 0.5], ["Se", "4i", 0.2175, 0, 0.6881], ["Se", "8j", 0.2358, 0.3274, 0.6894]], "relaxed_in": "r²SCAN+rVV10", "starting_structure": "a calculated one from the Alexandria database"}, "values": {"electron_mass_mₑ": 0.52, "electron_masses_by_direction_mₑ": {"at 4° from the normal to the ab plane": 0.59, "across that direction": 0.49}, "electron_density_of_states_mass_mₑ": 1.2, "effective_density_of_conduction_states_at_300_K_per_cm3": 3.4e+19, "conduction_bottom_at": "zone-boundary point k = (0, 1, 0)", "distance_to_the_next_conduction_band_eV": 0.44, "hole_mass_mₑ": 0.95, "hole_masses_by_direction_mₑ": {"along a": 0.68, "along b": 0.69, "normal to the ab plane": 4.1}, "hole_density_of_states_mass_mₑ": 1.7, "effective_density_of_valence_states_at_300_K_per_cm3": 5.5e+19, "valence_top_at": "Γ", "distance_to_the_next_valence_band_eV": 0.0}, "ground_state": {"method": "r²SCAN+rVV10", "program": "dft", "energy_above_hull_meV_per_atom": 5, "magnetic_order": "none"}, "notes_on_the_results": {"notes": ["Two bands meet at the valence top, to within 5 meV.", "A check of the slopes at some points suggests that the interpolation makes the holes about 8% too heavy."]}, "run_times": {"this_property": ["r²SCAN+rVV10 single point with band energies, 6 runs (12 atoms, 3×3×3 k-mesh): from 11 s (bands at 55 k-points) to 26 s (bands at 255 k-points) on 16 vCPUs, summing to 1.9 min.", "BoltzTraP2, band interpolation and Boltzmann transport (12 atoms, 7 bands, 616 irreducible k-points): 38 s on 4 vCPUs (AMD EPYC).", "Together these used 33 vCPU-minutes."]}}